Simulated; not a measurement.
{"formula": "TiBr3", "space_group": "P6_3/mcm", "property": "lattice thermal conductivity", "of": {"temperature_K": 300}, "method": {"name": "the phonons' Boltzmann equation with three-phonon, four-phonon and isotope scattering but none by spins, and wave-like tunnelling between branches, on forces from r²SCAN+U+rVV10", "program": "The DFT code, phono3py 4.13 and FourPhonon 1.3, with our own scripts for the force constants", "known_error": "In our test of r²SCAN+rVV10 near 300 K on 14 crystals of layers or chains, and none of molecules, it was typically a factor of 1.4 from the measured value, and mostly too high. None of those was a metal or a magnet, or held hydrogen."}, "notes": ["The conductivity is a mean over directions, for the perfect lattice as it is at 0 K, whether or not that survives to this temperature.", "The force constants were fitted to the forces in 40 randomly displaced supercells, with Born charges found by perturbation theory with PBEsol+U, on the crystal as relaxed in that, with a U of 4 eV on Ti.", "Across weak bonds the value is the least sure: in three layered crystals, other random supercells moved it by 11 to 24%, and the ratio of the best direction to the worst by up to 37%.", "The strongest bonds set the cubic forces' share, which says little of a loosely held atom.", "The carriers' medians are weighted by the heat that each mode carries, and that of the free path needn't be the product of the other two. These medians follow whichever modes still carry the heat, so more scattering can raise them.", "The carriers' speed along a direction is only its part that way, and the figures that name no direction are of the mean.", "Branches are counted from the lowest at each wavevector.", "The phonons' mesh has 1,331 wavevectors, and a listed mode's share of the heat is that of all its equivalent wavevectors together. The modes nearest Γ also stand for the longer waves that the mesh misses, so their shares, and those of the lowest frequencies, depend on the mesh. The four-phonon rates are sampled at random, so the lifetime and share of a mode that is scattered mostly that way can be far off.", "Tunnelling between branches is in the conductivity, and is left out of the shares of the heat and of the medians.", "The heat capacity and the diffusivity too are the vibrations' alone.", "Wavevectors q are in the reciprocal axes of the conventional cell.", "The remaining notes are on the crystal's structure and ground state.", "In our tests on five chlorides and bromides, the gap in r²SCAN with a U was up to 1.5 eV too narrow.", "r²SCAN+U+rVV10 can choose the wrong magnetic order, or give one to a crystal that really has none.", "A U can give moments to a compound with one d electron that really has none, as it does the metal SrVO₃, and VO₂, whose ions really pair."], "caution": "Some of these results are doubtful; see the notes after them.", "structure": {"cell": {"a": 6.584, "c": 6.174}, "sites": [["Ti", "2b", 0, 0, 0], ["Br", "6g", 0.315, 0, 0.25]], "relaxed_in": "r²SCAN+U+rVV10 (U = 1.4 eV on Ti)", "starting_structure": "a calculated one from the Materials Cloud three-dimensional crystals database, as copied in the data set Massive Atomic Diversity"}, "values": {"conductivity_W_per_m_K": 3.7, "conductivity_by_axis_W_per_m_K": {"a": 0.72, "b": 0.72, "c": 9.6}, "isotopically_pure_conductivity_W_per_m_K": 3.7, "conductivity_in_100_nm_grains_W_per_m_K": 3.0, "conductivity_by_axis_within_one_100_nm_grain_W_per_m_K": {"a": 0.58, "b": 0.58, "c": 7.7}, "frequency_below_which_heat_is_carried_in_100_nm_grains_cm-1": {"50%": 70, "90%": 229}, "percent_of_heat_by_the_lowest_three_branches_in_100_nm_grains": 36, "lattice_thermal_diffusivity_mm2_per_s": 2.7, "isochoric_heat_capacity_MJ_per_m3_K": 1.37, "heat_carriers": {"median_free_path_nm": 19, "median_speed_km_per_s": 2.4, "median_lifetime_ps": 7.6, "percent_of_heat_capacity_that_carries_half_the_heat": 4.2}, "heat_carriers_along_the_best_direction": {"median_speed_km_per_s": 2.5, "median_lifetime_ps": 7.3, "percent_of_heat_capacity_that_carries_half_the_heat": 3.5}, "heat_carriers_along_the_worst_direction": {"median_speed_km_per_s": 0.94, "median_lifetime_ps": 11, "percent_of_heat_capacity_that_carries_half_the_heat": 0.69}, "frequency_below_which_heat_is_carried_cm-1": {"50%": 57, "90%": 221}, "percent_of_heat_by_frequency_cm-1": {"0 to 25": 18, "25 to 50": 26, "50 to 75": 22, "75 to 100": 11, "100 to 125": 6, "125 to 150": 3, "150 to 175": 0, "175 to 200": 1, "200 to 225": 4, "225 to 250": 5, "over 250": 4}, "percent_of_heat_by_branch": {"1": 13, "2": 12, "3": 17, "4": 9, "5": 2, "6": 4, "7 to 24": 41}, "modes_that_carry_the_most_heat": [{"branch": 3, "at": "q = (1/11, 0, 1/11)", "equivalent_wavevectors": 12, "frequency_cm-1": 20, "speed_km_per_s": 3.6, "lifetime_ps": 46, "percent_of_heat": 4.1}, {"branch": 2, "at": "q = (2/11, 1/11, 1/11)", "equivalent_wavevectors": 24, "frequency_cm-1": 23, "speed_km_per_s": 2.8, "lifetime_ps": 24, "percent_of_heat": 1.8}, {"branch": 3, "at": "q = (1/11, 0, 2/11)", "equivalent_wavevectors": 12, "frequency_cm-1": 38, "speed_km_per_s": 3.7, "lifetime_ps": 24, "percent_of_heat": 1.8}, {"branch": 3, "at": "q = (0, 0, 1/11)", "equivalent_wavevectors": 2, "frequency_cm-1": 19, "speed_km_per_s": 3.9, "lifetime_ps": 63, "percent_of_heat": 1.3}, {"branch": 4, "at": "q = (2/11, 1/11, 3/11)", "equivalent_wavevectors": 24, "frequency_cm-1": 57, "speed_km_per_s": 3.3, "lifetime_ps": 8.9, "percent_of_heat": 1.0}, {"branch": 2, "at": "q = (3/11, 0, 1/11)", "equivalent_wavevectors": 12, "frequency_cm-1": 24, "speed_km_per_s": 2.8, "lifetime_ps": 24, "percent_of_heat": 0.9}, {"branch": 3, "at": "q = (1/11, 1/11, 2/11)", "equivalent_wavevectors": 12, "frequency_cm-1": 39, "speed_km_per_s": 3.5, "lifetime_ps": 14, "percent_of_heat": 0.9}, {"branch": 7, "at": "q = (2/11, 1/11, 4/11)", "equivalent_wavevectors": 24, "frequency_cm-1": 72, "speed_km_per_s": 3.1, "lifetime_ps": 9.2, "percent_of_heat": 0.9}], "heat_capacity_weighted_anharmonic_linewidth_percent_of_frequency": 2.8, "cubic_forces_at_classical_thermal_displacements_percent_of_harmonic": 19, "four_phonon_percent_of_heat_carrying_phonons_scattering": 24, "tunnelling_percent_of_conductivity": 2}, "ground_state": {"method": "r²SCAN+U+rVV10", "program": "dft", "energy_above_hull_meV_per_atom": 20, "magnetic_order": "antiferromagnetic"}, "notes_on_the_results": {"notes": ["The forces are those of the antiferromagnetic state that was calculated, at 0 K. Its spins or orbitals then have less symmetry than the crystal, so the fit averages the force constants over their domains, and misses the harmonic forces by 1.5%. Heat that the spins carry is left out, and so is their scattering of phonons. That scattering would lower the lattice's part, above all where the spins are disordered. In our test at 300 K, MnF₂, MnO and MnTe, and NiO and Fe₂O₃ with a U, came out at 0.7 to 1.4 times their measured conductivities, but Cr₂O₃ at 3.4 times.", "The conductivity would be 42% higher without four-phonon scattering, and 2% lower in the relaxation-time approximation.", "Our own correction for the longest sound waves, which phono3py's mesh samples poorly, gives 4% of the conductivity.", "The grains' walls are taken to scatter every phonon. The conductivity in grains includes 0.09 W/(m K) of tunnelling, which was calculated again with the walls' scattering added to the modes' widths. The values by axis within one grain include tunnelling.", "By the fitted force constants, the lowest optical mode at Γ is 49 cm⁻¹, moving the atoms mostly perpendicular to c, with 100% of its kinetic energy on Br; and the lowest mode of the waves that double the cell, at M, is 21 cm⁻¹, moving the atoms mostly along c, with 83% of its kinetic energy on Br and 17% on Ti. Under 40 cm⁻¹ the fit can be off by tens of cm⁻¹, and can hide a weak instability. A mode can be low because its atoms are heavy, so these shares needn't show which atom is held most loosely.", "A separate calculation of its harmonic spectrum, by frozen waves, found no imaginary mode at its own wavevectors.", "The remaining notes are on the crystal's structure and ground state.", "The crystal lies 20 meV per atom above another structure of this formula, a measured one (COD 1535702) in space group P-1."]}, "run_times": {"this_property": ["Drawing of randomly displaced supercells: 1 s on 4 vCPUs (AMD EPYC).", "r²SCAN+U+rVV10 single point, 44 runs (spin-polarised): from 38 s (48 atoms, 6 k-points) to 4.0 min (80 atoms, 2×2×2 k-mesh) on 16 vCPUs (AMD EPYC), summing to 61 min.", "PBEsol+U single point, 4 runs (16 atoms, spin-polarised): from 5 s (12 k-points, light settings) to 7 s (24 k-points) on 4 vCPUs (AMD EPYC), summing to 24 s.", "PBEsol+U search for the lowest filling of the orbitals, 2 runs (16 atoms, 8 k-points, spin-polarised, light settings): 4 to 36 s each on 4 vCPUs (AMD EPYC).", "PBEsol+U relaxation, 2 runs (16 atoms, spin-polarised): 12 s (72 k-points, 2 steps) and 16 s (24 k-points, 7 steps) on 16 vCPUs (AMD EPYC).", "PBEsol+U single point with band energies, 3 runs (16 atoms, 72 k-points, spin-polarised): from 8 s (bands at 8 k-points) to 23 s (bands at 58 k-points) on 16 vCPUs (AMD EPYC), summing to 48 s.", "PBEsol+U DFPT permittivity and Born charges with their ground state (16 atoms, 36 k-points, further k-points of its own for the field's response, spin-polarised): 62 s on 16 vCPUs (AMD EPYC).", "phono3py and FourPhonon, phonon Boltzmann transport with three-phonon scattering and randomly sampled four-phonon processes, after a fit of force constants to given forces (8 atoms, 1,331 three-phonon q-points): 3.2 min on 16 vCPUs (AMD EPYC).", "Together these used 18 vCPU-hours."]}}